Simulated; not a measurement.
{"formula": "Y12Rh6In", "space_group": "Im-3", "property": "relaxed structure and formation energy", "method": {"name": "r²SCAN", "program": "dft", "known_error": "On alloys and other crystals with few anions or none in our tests, it missed measured formation enthalpies by 0.05 eV per atom and volumes by 1.5% on average. Its competing phases and elements may have used any of our builds. Put on one zero, their energies agreed within 0.13 meV per atom in nine of ten, but about one magnetic run in fifty ended in another state."}, "notes": ["A learned potential took the relaxation's first steps, and DFT finished it. No distortion of lower symmetry was looked for, except any that an order of spins or orbitals brings, so the crystal may be unstable against one.", "The hull is built from a list of measured and predicted phases of these elements, in the same method. Most of those were relaxed by a learned potential and then loosely by DFT, which in a few left the potential's cell as it was.", "In our tests the cohesive energies of 22 transition metals missed by 0.4 eV per atom on average, and a compound carries its elements' errors in proportion.", "The states at the Fermi level are averaged over about 0.1 eV.", "The formation energy is relative to hcp Y (ferromagnetic in r²SCAN, unlike the real metal; the moments lower that metal by about 40 meV per Y atom), fcc Rh and tetragonal In.", "Our list of phases has no other structure of this formula, so none was compared."], "values": {"formation_energy_eV_per_atom": -0.636, "energy_above_hull_meV_per_atom": 69, "cohesive_energy_eV_per_atom": 5.08, "band_gap_eV": 0.0, "states_at_fermi_level_per_eV_per_atom": 0.67, "unenhanced_sommerfeld_coefficient_mJ_per_K2_per_mol_of_atoms": 1.58, "density_g_per_cm3": 6.16, "volume_Å3_per_atom": 25.51, "magnetic_order": "none", "dimensions_of_bonding": 3, "is_polar": false, "nearest_neighbours_Å": {"Rh–Rh": 2.5, "Y–Rh": 2.67, "Y–In": 3.53}, "neighbours": {"Y": "3 Rh (1 at 2.67 and 2 at 3.01 Å), 1 In at 3.53 Å and 8 Y (4 at 3.63 and 4 at 3.69 Å) [1 more Rh at 3.50 Å]", "Rh": "1 Rh at 2.50 Å and 6 Y (2 at 2.67 and 4 at 3.01 Å)", "In": "12 Y at 3.53 Å [icosahedron]"}, "lowest_mixture_of_other_formulas": [{"formula": "Y5Rh3", "space_group": "P4/ncc", "share_of_atoms": 0.532, "formation_energy_eV_per_atom": -0.737, "structure_is_by_analogy": true}, {"formula": "Y6Rh2In", "space_group": "Immm", "share_of_atoms": 0.274, "formation_energy_eV_per_atom": -0.623, "structure_is_from": "Alexandria"}, {"formula": "Y21Rh10In4", "space_group": "I4/mcm", "share_of_atoms": 0.194, "formation_energy_eV_per_atom": -0.734, "structure_is_by_analogy": true}], "energy_above_that_mixture_meV_per_atom": 69}, "structure": {"cell": {"a": 9.897}, "sites": [["Y", "24g", 0, 0.1923, 0.3007], ["Rh", "12e", 0.1261, 0, 0.5], ["In", "2a", 0, 0, 0]], "relaxed_in": "r²SCAN", "before_relaxation": {"source": "a calculated one from the Alexandria database", "space_group": "Im-3", "cell": {"a": 9.921}, "sites": [["Y", "24g", 0, 0.1905, 0.2995], ["Rh", "12e", 0.1281, 0, 0.5], ["In", "2a", 0, 0, 0]]}}, "notes_on_the_results": {"notes": ["No lower state came from starting with parallel or opposed spins."]}, "run_times": {"relaxation_and_ground_state": ["The learned potential PET-MAD, first guess at the structure, which DFT may not use (19 atoms): 16 s on 4 vCPUs (AMD EPYC).", "r²SCAN single point, 5 runs (19 atoms): from 11 s (4×4×4 k-mesh, light settings) to 27 s (4×4×4 k-mesh, spin-polarised, light settings) on 4 vCPUs (Intel Xeon), summing to 98 s.", "r²SCAN single point, 6 runs: from 11 s (19 atoms, 6×6×6 k-mesh) to 54 s (38 atoms, 32 k-points, spin-polarised, light settings) on 16 vCPUs (Intel Xeon), summing to 3.3 min.", "r²SCAN relaxation (19 atoms, 5×5×5 k-mesh, 7 steps): 18 s on 16 vCPUs (AMD EPYC).", "r²SCAN single point with band energies (19 atoms, 5×5×5 k-mesh, bands at 35 k-points): 12 s on 16 vCPUs (Intel Xeon).", "Together these used 69 vCPU-minutes."]}}